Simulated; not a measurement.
{"property": "energy of a planar fault", "host": "BN", "host_structure": "zinc-blende", "fault": "coherent twin boundary on (1 1 1)", "series": ["The coherent twin boundary on (1 1 1) in zinc-blende crystals", "Planar faults in zinc-blende BN"], "definition": "The energy is the excess over the perfect crystal, for each unit of the fault's area. The twin is a rotated one, which keeps the crystal's polarity.", "method": "r²SCAN, with plane waves and PAW, in a periodic cell of 68 atoms with no vacuum, and two boundaries in its 71 Å. The stacking defines the structure, so none was searched for. The atoms and the cell relaxed along the normal, keeping the threefold symmetry. The plane waves faded out smoothly about a cutoff of 510 eV, with Gaussian smearing of 0.01 eV, and energies are taken to zero width. It was relaxed on 11×11×1 k-points, and its energy is on 18×18×1. The DFT code's search for lower electronic states ran on each final structure, and included magnetic ones. HSE06, PBEsol and LDA repeated it as single points on r²SCAN's structures, at 480, 480 and 480 eV. The structures were scaled by 0.999 for PBEsol and 0.992 for LDA, which brings the pure host to that functional's own volume. HSE06 took the coarser mesh, and its energies add r²SCAN's change from that to the finer one. TASK gave band edges alone. There is no spin–orbit coupling, and no vibration or temperature. Neighbours are listed out to 1.91 Å, or to 1.22 times the nearest one's distance if that is more.", "known_errors": "Against measured intrinsic, I2 and single Shockley faults in 20 semiconductors, the median error was 10% (6 mJ/m²) in r²SCAN, 11% in HSE06, 18% in PBEsol and 29% in LDA. r²SCAN missed by a factor of 1.7 to 4.6 in ZnO, where it was low, and in GaN, InN, BeO, ZnS and ZnSe, where it was high. Other stackings' energies weren't checked. Cells half as long again moved 14 faults' energies by 1.2 mJ/m² (0.5%) on average, and at most by 9 (2.5%).", "fault_energy_mJ_per_m2": {"r2SCAN": 93.8, "HSE06": 95.0, "PBEsol": 77.2, "LDA": 83.6}, "agreement": "The methods agree on the sign. They span 17.8, or 20% of their mean size.", "beyond_DFT": {"about": "The random-phase approximation on r²SCAN's orbitals, in the DFT code, for unrelaxed and evenly spaced layers in a cell of 20 atoms, on 13×13×2 k-points, at 570 eV with screening to 300. The estimate adds its difference from r²SCAN there to r²SCAN's relaxed energy. On 19 measured faults such estimates had a median error of 16% (4 mJ/m²), against about 10% for r²SCAN.", "in_that_cell_mJ_per_m2": {"r2SCAN": 101, "RPA": 107}, "RPA_estimate_mJ_per_m2": 99.1}, "band_edges": {"about": "These are one-electron levels of the repeated cell, with no exciton. Each shift is from the perfect crystal's edge, aligned by the atoms' potentials midway between faults, and a narrowing over the gap means that the bands overlap. r²SCAN looked for the edges at the crystal's valleys and along lines of the plane's zone, and the other functionals took its best k-points, which are in the cell's first two reciprocal vectors. A share is a level's within 4 Å of a fault's middle, where 24% of the atoms lie. A level that the fault binds weakly or repels depends on the faults' spacing, and on the field that their steps of potential leave between them. A shift away from the gap comes from the repetition, and a lone fault has none. Against 12 measured falls of an exciton's energy at stacking faults, HSE06's narrowing had a median error of 23% (0.03 eV). It was within 15% for six of seven faults in 4H-SiC and 78% too large for the (4,1) fault, and 31 to 52% too small in GaN, ZnO and GaAs. Other boundaries' levels weren't checked. Cells half as long again moved five narrowings by 0.02 eV (14%) on average, and more than doubled 3C-SiC's, which is polar.", "HSE06": {"perfect_gap_eV": 5.789, "narrowing_eV": -0.045, "last_filled_level": {"shift_eV": 0.014, "share_near_a_fault": 0.37, "k_in_the_plane": [0.0, 0.0]}, "first_empty_level": {"shift_eV": 0.06, "share_near_a_fault": 0.06, "k_in_the_plane": [0.5, 0.0]}}, "r2SCAN": {"perfect_gap_eV": 4.996, "narrowing_eV": -0.044, "last_filled_level": {"shift_eV": 0.014, "share_near_a_fault": 0.37, "k_in_the_plane": [0.0, 0.0]}, "first_empty_level": {"shift_eV": 0.058, "share_near_a_fault": 0.06, "k_in_the_plane": [0.5, 0.0]}}, "TASK": {"perfect_gap_eV": 5.441, "narrowing_eV": -0.047, "last_filled_level": {"shift_eV": 0.014, "share_near_a_fault": 0.36, "k_in_the_plane": [0.0, 0.0]}, "first_empty_level": {"shift_eV": 0.061, "share_near_a_fault": 0.06, "k_in_the_plane": [0.5, 0.0]}}, "agreement_on_the_narrowing": "The methods agree on the sign. They span 0.003, or 7% of their mean size."}, "rise_in_an_electron's_potential_energy_across_the_fault_towards_the_cation_face_eV": {"r2SCAN": 0.04, "HSE06": 0.044, "PBEsol": 0.039, "LDA": 0.035}, "at_the_fault_r2SCAN": {"energy_for_each_cell_of_the_plane_meV": 33.0, "area_of_that_cell_ang2": 5.64, "on_the_coarser_mesh_mJ_per_m2": 93.8, "expansion_along_the_normal_ang": 0.019, "before_relaxing_mJ_per_m2": 101, "layers_by_cubic_or_hexagonal_stacking": "cccccccchcccccccccccccccchcccccccc", "nearest_inequivalent_atoms": [{"element": "B", "height_ang": -4.96, "stacking": "cubic", "neighbours_ang": "4 N at 1.563", "bader_charge_e": 2.26}, {"element": "N", "height_ang": -3.4, "stacking": "cubic", "neighbours_ang": "4 B at 1.563", "bader_charge_e": -2.26}, {"element": "B", "height_ang": -2.88, "stacking": "cubic", "neighbours_ang": "4 N at 1.563", "bader_charge_e": 2.26}, {"element": "N", "height_ang": -1.31, "stacking": "cubic", "neighbours_ang": "4 B at 1.564", "bader_charge_e": -2.27}, {"element": "B", "height_ang": -0.79, "stacking": "hexagonal", "neighbours_ang": "3 N at 1.564, 1 N at 1.576", "bader_charge_e": 2.26}, {"element": "N", "height_ang": 0.79, "stacking": "hexagonal", "neighbours_ang": "3 B at 1.564, 1 B at 1.576", "bader_charge_e": -2.26}, {"element": "B", "height_ang": 1.31, "stacking": "cubic", "neighbours_ang": "4 N at 1.564", "bader_charge_e": 2.26}, {"element": "N", "height_ang": 2.87, "stacking": "cubic", "neighbours_ang": "4 B at 1.563", "bader_charge_e": -2.26}, {"element": "B", "height_ang": 3.39, "stacking": "cubic", "neighbours_ang": "4 N at 1.563", "bader_charge_e": 2.26}, {"element": "N", "height_ang": 4.96, "stacking": "cubic", "neighbours_ang": "4 B at 1.563", "bader_charge_e": -2.26}]}, "perfect_crystal_r2SCAN": {"space_group": "F-43m (216)", "unstrained_cell_to_which_the_indices_refer": {"a_ang": 3.61, "b_ang": 3.61, "c_ang": 3.61, "alpha": 90.0, "beta": 90.0, "gamma": 90.0}, "bulk_modulus_at_fixed_shape_and_sites_GPa": 391, "unstrained_gap_eV": 5.0, "atoms": [{"element": "N", "neighbours_ang": "4 B at 1.563", "bader_charge_e": -2.26}, {"element": "B", "neighbours_ang": "4 N at 1.563", "bader_charge_e": 2.26}]}, "structure_r2SCAN": {"space_group": "P6_3mc (186)", "cell_ang": [[2.552, 0.0, 0.0], [1.276, 2.21, 0.0], [0.0, 0.0, 70.895]], "atoms_ang": ["B 0.000 0.000 -0.019", "N 0.000 0.000 1.544", "B 2.552 1.474 2.065", "N 2.552 1.474 3.628", "B 1.276 0.737 4.149", "N 1.276 0.737 5.712", "B 0.000 0.000 6.233", "N 0.000 0.000 7.797", "B 2.552 1.474 8.317", "N 2.552 1.474 9.881", "B 1.276 0.737 10.402", "N 1.276 0.737 11.965", "B 0.000 0.000 12.486", "N 0.000 0.000 14.049", "B 2.552 1.474 14.570", "N 2.552 1.474 16.132", "B 1.276 0.737 16.658", "N 1.276 0.737 18.233", "B 2.552 1.474 18.757", "N 2.552 1.474 20.319", "B 0.000 0.000 20.840", "N 0.000 0.000 22.403", "B 1.276 0.737 22.924", "N 1.276 0.737 24.487", "B 2.552 1.474 25.008", "N 2.552 1.474 26.572", "B 0.000 0.000 27.092", "N 0.000 0.000 28.656", "B 1.276 0.737 29.177", "N 1.276 0.737 30.740", "B 2.552 1.474 31.261", "N 2.552 1.474 32.824", "B 0.000 0.000 33.345", "N 0.000 0.000 34.908", "B 1.276 0.737 35.429", "N 1.276 0.737 36.992", "B 2.552 1.474 37.513", "N 2.552 1.474 39.076", "B 0.000 0.000 39.597", "N 0.000 0.000 41.160", "B 1.276 0.737 41.681", "N 1.276 0.737 43.244", "B 2.552 1.474 43.765", "N 2.552 1.474 45.328", "B 0.000 0.000 45.849", "N 0.000 0.000 47.412", "B 1.276 0.737 47.933", "N 1.276 0.737 49.496", "B 2.552 1.474 50.017", "N 2.552 1.474 51.580", "B 0.000 0.000 52.105", "N 0.000 0.000 53.681", "B 2.552 1.474 54.205", "N 2.552 1.474 55.767", "B 1.276 0.737 56.288", "N 1.276 0.737 57.851", "B 0.000 0.000 58.372", "N 0.000 0.000 59.935", "B 2.552 1.474 60.456", "N 2.552 1.474 62.019", "B 1.276 0.737 62.540", "N 1.276 0.737 64.103", "B 0.000 0.000 64.624", "N 0.000 0.000 66.187", "B 2.552 1.474 66.708", "N 2.552 1.474 68.271", "B 1.276 0.737 68.792", "N 1.276 0.737 70.355"]}, "run_times": ["r²SCAN relaxation of the perfect crystal, in the DFT code (2 atoms): 6 s on 8 vCPUs (AMD EPYC).", "r²SCAN relaxation of a fault, with single points of it and of the perfect crystal, in the DFT code (68 atoms): 460 s on 16 vCPUs (Intel Xeon).", "HSE06 single points on r²SCAN's structures, in the DFT code (68 atoms): 1,626 s on 16 vCPUs (Intel Xeon).", "PBEsol search for the perfect crystal's volume, in the DFT code (2 atoms): 4 s on 8 vCPUs (AMD EPYC).", "PBEsol single points on r²SCAN's structures, in the DFT code (68 atoms): 175 s on 16 vCPUs (AMD EPYC).", "LDA search for the perfect crystal's volume, in the DFT code (2 atoms): 3 s on 8 vCPUs (AMD EPYC).", "LDA single points on r²SCAN's structures, in the DFT code (68 atoms): 173 s on 16 vCPUs (AMD EPYC).", "TASK single points on r²SCAN's structures, in the DFT code (68 atoms): 215 s on 16 vCPUs (AMD EPYC).", "r²SCAN single points with the RPA's energy, on short unrelaxed cells, in the DFT code (20 atoms): 411 s on 32 vCPUs (Intel Xeon)."]}